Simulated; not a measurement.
{"formula": "Ti5Sn4", "space_group": "P6_3/mcm", "property": "Bader charges", "method": {"name": "r²SCAN, with Bader's analysis of the density", "program": "our DFT code", "known_error": "In our tests on over 100 crystals, our DFT code's and VASP's mean charges of an element differed by 0.01 e in the median, and by about 0.3 e at most, in perchlorates, where our DFT code's match a calculation with all the electrons."}, "notes": ["Sites are numbered by element in the order of the structure's list, and are given only where an element's atoms differ by 0.05 e or more.", "A Bader charge is not an oxidation state: in a salt it's usually smaller, and in an alloy it also counts how the atoms share the space.", "Our own script averages the atoms' charges, and gives any maximum of the density on a bond between two like atoms of a non-metal or metalloid to those atoms.", "Electrons between the atoms, as in an electride, count as an atom's unless the density has a maximum there.", "The values leave out spin–orbit coupling."], "caution": "The crystal's structure or ground state is in some doubt; see the notes after the results.", "structure": {"cell": {"a": 8.352, "c": 5.674}, "sites": [["Ti", "4d", "1/3", "2/3", 0], ["Ti", "6g", 0.2823, 0, 0.25], ["Sn", "2b", 0, 0, 0], ["Sn", "6g", 0.6129, 0, 0.25]], "relaxed_in": "r²SCAN", "starting_structure": "a calculated one from the Open Quantum Materials Database"}, "values": {"mean_charges_e": {"Ti": 1.05, "Sn": -1.31}, "charges_of_unlike_sites_e": {"Ti1": 0.96, "Ti2": 1.11, "Sn1": -0.96, "Sn2": -1.43}, "mean_basin_volumes_Å3": {"Ti": 12.7, "Sn": 26.9}}, "ground_state": {"method": "r²SCAN", "program": "our DFT code", "energy_above_hull_meV_per_atom": 18, "magnetic_order": "ferromagnetic", "kind_of_order_is_decided_in_this_method": false}, "notes_on_the_results": {"notes": ["The remaining notes are on the crystal's structure and ground state.", "Learned potentials relaxed some other structures of this formula and put them higher, and DFT didn't calculate them, so one may still be lower.", "The magnetic order is undecided, since the lowest states are too close to rank with confidence. DFT often gives a metal weak moments that the real one lacks, so this one's may not be real."]}, "run_times": {"this_property": ["Our DFT code, r²SCAN single point with Bader charges, 2 runs (18 atoms, 360 k-points, spin-polarised): 57 s to 1.9 min each on 16 vCPUs (AMD EPYC)."]}}